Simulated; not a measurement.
{"formula": "MgCdSi2As4", "space_group": "I-4", "property": "lattice thermal conductivity", "of": {"temperature_K": 300}, "method": {"name": "the phonons' Boltzmann equation with three-phonon, four-phonon and isotope scattering, and wave-like tunnelling between branches, on forces from r²SCAN", "program": "The DFT code, phono3py 4.13 and FourPhonon 1.3, with our own scripts for the force constants", "known_error": "In our test of r²SCAN near 300 K on 44 crystals that are bonded in three dimensions, it lay typically 13% above single crystals' measured values and 50% above polycrystals', and one in ten was off by a factor of 2."}, "notes": ["Mg and Cd are ordered here on sites with like surroundings, over which a real sample may mix them at random. The conductivity is the ordered model's. Scattering by disorder is left out, so the disordered alloy's may be several times lower, above all where it mixes unlike masses.", "The conductivity is a mean over directions, for the perfect lattice as it is at 0 K, whether or not that survives to this temperature.", "The force constants were fitted to the forces in 178 randomly displaced supercells, with Born charges found by perturbation theory with r²SCAN.", "The strongest bonds set the cubic forces' share, which says little of a loosely held atom.", "The carriers' medians are weighted by the heat that each mode carries, and that of the free path needn't be the product of the other two. These medians follow whichever modes still carry the heat, so more scattering can raise them.", "Branches are counted from the lowest at each wavevector.", "The phonons' mesh has 1,210 wavevectors, and a listed mode's share of the heat is that of all its equivalent wavevectors together. The modes nearest Γ also stand for the longer waves that the mesh misses, so their shares, and those of the lowest frequencies, depend on the mesh.", "Tunnelling between branches is in the conductivity, and is left out of the shares of the heat and of the medians.", "The grains' walls are taken to scatter every phonon. The values by axis within one grain have the bulk crystal's tunnelling.", "Wavevectors q are in the reciprocal axes of the conventional cell.", "The remaining notes are on the crystal's structure and ground state.", "The gap in r²SCAN is typically 20 to 30% too narrow, by our tests."], "values": {"conductivity_W_per_m_K": 10, "conductivity_by_axis_W_per_m_K": {"a": 11, "b": 11, "c": 9.5}, "isotopically_pure_conductivity_W_per_m_K": 10, "conductivity_in_100_nm_grains_W_per_m_K": 3.9, "conductivity_by_axis_within_one_100_nm_grain_W_per_m_K": {"a": 4.2, "b": 4.2, "c": 3.3}, "frequency_below_which_heat_is_carried_in_100_nm_grains_cm-1": {"50%": 58, "90%": 149}, "percent_of_heat_by_the_lowest_three_branches_in_100_nm_grains": 53, "lattice_thermal_diffusivity_mm2_per_s": 6.5, "isochoric_heat_capacity_MJ_per_m3_K": 1.57, "heat_carriers": {"median_free_path_nm": 270, "median_speed_km_per_s": 2.5, "median_lifetime_ps": 87, "percent_of_heat_capacity_that_carries_half_the_heat": 0.41}, "frequency_below_which_heat_is_carried_cm-1": {"50%": 34, "90%": 108}, "percent_of_heat_by_frequency_cm-1": {"0 to 20": 21, "20 to 40": 42, "40 to 60": 17, "60 to 80": 4, "80 to 100": 5, "100 to 120": 4, "120 to 140": 3, "140 to 160": 2, "over 160": 3}, "percent_of_heat_by_branch": {"1": 30, "2": 31, "3": 19, "4": 2, "5": 3, "6": 3, "7 to 24": 11}, "modes_that_carry_the_most_heat": [{"branch": 2, "at": "q = (1/11, 0, 0)", "equivalent_wavevectors": 4, "frequency_cm-1": 16, "speed_km_per_s": 3.1, "lifetime_ps": 550, "percent_of_heat": 6.3}, {"branch": 3, "at": "q = (1/11, 0, 0)", "equivalent_wavevectors": 4, "frequency_cm-1": 25, "speed_km_per_s": 4.8, "lifetime_ps": 200, "percent_of_heat": 5.5}, {"branch": 3, "at": "q = (1/11, 0, 1/5)", "equivalent_wavevectors": 8, "frequency_cm-1": 40, "speed_km_per_s": 4.5, "lifetime_ps": 85, "percent_of_heat": 4.0}, {"branch": 1, "at": "q = (1/11, 0, 1/5)", "equivalent_wavevectors": 8, "frequency_cm-1": 17, "speed_km_per_s": 2.1, "lifetime_ps": 360, "percent_of_heat": 3.7}, {"branch": 1, "at": "q = (1/11, 0, 0)", "equivalent_wavevectors": 4, "frequency_cm-1": 14, "speed_km_per_s": 2.8, "lifetime_ps": 320, "percent_of_heat": 3.1}, {"branch": 2, "at": "q = (1/11, 0, 1/5)", "equivalent_wavevectors": 8, "frequency_cm-1": 25, "speed_km_per_s": 3.0, "lifetime_ps": 140, "percent_of_heat": 3.0}, {"branch": 1, "at": "q = (1/11, 1/11, 0)", "equivalent_wavevectors": 4, "frequency_cm-1": 18, "speed_km_per_s": 2.4, "lifetime_ps": 460, "percent_of_heat": 2.8}, {"branch": 2, "at": "q = (1/11, 1/11, 1/5)", "equivalent_wavevectors": 8, "frequency_cm-1": 25, "speed_km_per_s": 2.5, "lifetime_ps": 200, "percent_of_heat": 2.6}], "heat_capacity_weighted_anharmonic_linewidth_percent_of_frequency": 0.73, "cubic_forces_at_classical_thermal_displacements_percent_of_harmonic": 17, "four_phonon_percent_of_heat_carrying_phonons_scattering": 11, "tunnelling_percent_of_conductivity": 1}, "structure": {"cell": {"a": 5.913, "c": 10.823}, "sites": [["Mg", "2a", 0, 0, 0], ["Cd", "2c", 0, 0.5, 0.25], ["Si", "2b", 0, 0, 0.5], ["Si", "2d", 0, 0.5, 0.75], ["As", "8g", 0.2114, 0.2535, 0.6229]], "relaxed_in": "r²SCAN", "starting_structure": "a calculated one from the Open Quantum Materials Database"}, "ground_state": {"method": "r²SCAN", "program": "dft", "energy_above_hull_meV_per_atom": 0, "magnetic_order": "none"}, "notes_on_the_results": {"notes": ["The conductivity would be 13% higher without four-phonon scattering, and 1% lower in the relaxation-time approximation.", "Our own correction for the longest sound waves, which phono3py's mesh samples poorly, gives 17% of the conductivity.", "By the fitted force constants, the lowest optical mode at Γ is 65 cm⁻¹, moving the atoms mostly perpendicular to c, with 52% of its kinetic energy on As and 36% on Cd; and the lowest mode of the waves that double the cell, at the zone-boundary point q = (0, 0, 1), is 50 cm⁻¹, moving the atoms mostly perpendicular to c, with 60% of its kinetic energy on Cd and 37% on As.", "A separate calculation of its harmonic spectrum, by frozen waves, found no imaginary mode at its own wavevectors."]}, "run_times": {"this_property": ["Drawing of randomly displaced supercells: 2 s on 4 vCPUs (AMD EPYC).", "r²SCAN single point, 96 runs: from 10 s (40 atoms, 9 k-points) to 24 s (40 atoms, 16 k-points) on 16 vCPUs, summing to 24 min.", "r²SCAN single point, 86 runs: from 18 s (24 atoms, 9 k-points) to 54 s (40 atoms, 6 k-points) on 4 vCPUs (AMD EPYC), summing to 44 min.", "r²SCAN DFPT permittivity and Born charges with their ground state (8 atoms, 75 k-points, 7×7×7 k-mesh for the density and further k-points of its own for the field's response): 52 s on 16 vCPUs (AMD EPYC).", "phono3py and FourPhonon, phonon Boltzmann transport with three-phonon scattering and randomly sampled four-phonon processes, after a fit of force constants to given forces (8 atoms, 1,210 three-phonon q-points): 2.0 min on 16 vCPUs (Intel Xeon).", "Together these used 10 vCPU-hours."]}}